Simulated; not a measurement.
{"formula": "CrNiPt", "space_group": "Imm2", "property": "relaxed structure and formation energy", "method": {"name": "r²SCAN", "program": "dft", "known_error": "On magnetic metals in our tests, it missed measured formation enthalpies by 0.08 eV per atom and volumes by 2% on average. Its competing phases and elements may have used any of our builds. Put on one zero, their energies agreed within 0.13 meV per atom in nine of ten, but about one magnetic run in fifty ended in another state."}, "notes": ["A learned potential took the relaxation's first steps, and DFT finished it. No distortion of lower symmetry was looked for, except any that an order of spins or orbitals brings, so the crystal may be unstable against one.", "The values with spin–orbit coupling rest on a further run, with no atom moved and the spins started along c. All the others leave it out.", "The hull is built from a list of measured and predicted phases of these elements, in the same method. Most of those were relaxed by a learned potential and then loosely by DFT, which in a few left the potential's cell as it was.", "In our tests the cohesive energies of 22 transition metals missed by 0.4 eV per atom on average, and a compound carries its elements' errors in proportion.", "The states at the Fermi level are averaged over about 0.1 eV.", "The formation energy is relative to antiferromagnetic bcc Cr, ferromagnetic fcc Ni and fcc Pt.", "Our list of phases has no other structure of this formula, so none was compared.", "r²SCAN puts the magnetic metals Cr, Fe and Co too low in energy beside many of their compounds, so one that has been made can seem unstable, most of all where that element is among its competing phases. In our tests, the formation energies of CoSb, Co₂P, Zr₂Co, HfCo₂, FeGe, FeSi and Cr₃Si lay about 0.1 to 0.2 eV per atom above measured ones, but those of Pt's alloys with Cr or Fe (CrPt₃, FePt, FePt₃ and Fe₃Pt) lay about as far below.", "A non-collinear magnetic order, of which none was calculated, may be lower.", "r²SCAN can give a metal moments that are too large, or that the real one lacks, and can choose the wrong order.", "r²SCAN's large moments on Cr made several metals' volumes over 5% too large in our tests."], "caution": "Some of these results are doubtful; see the notes after them.", "values": {"formation_energy_eV_per_atom": -0.214, "energy_above_hull_meV_per_atom": 104, "cohesive_energy_eV_per_atom": 4.82, "band_gap_eV": 0.0, "states_at_fermi_level_per_eV_per_atom": 0.9, "unenhanced_sommerfeld_coefficient_mJ_per_K2_per_mol_of_atoms": 2.12, "density_g_per_cm3": 13.03, "volume_Å3_per_atom": 12.99, "magnetic_order": "antiferromagnetic", "kind_of_order_is_decided_in_this_method": true, "net_moment_μB_per_formula_unit": 0.0, "formation_energy_with_spin_orbit_eV_per_atom": -0.211, "band_gap_with_spin_orbit_eV": 0.0, "states_at_fermi_level_with_spin_orbit_per_eV_per_atom": 0.9, "dimensions_of_bonding": 3, "is_polar": true, "nearest_neighbours_Å": {"Cr–Ni": 2.6, "Cr–Pt": 2.6}, "neighbours": {"Cr": "5 Ni (4 at 2.60 and 1 at 2.70 Å), 5 Pt (1 at 2.60 and 4 at 2.65 Å) and 2 Cr at 2.69 Å [cuboctahedron]", "Ni": "5 Cr (4 at 2.60 and 1 at 2.70 Å), 5 Pt (4 at 2.63 and 1 at 2.64 Å) and 2 Ni at 2.69 Å [cuboctahedron]", "Pt": "5 Cr (1 at 2.60 and 4 at 2.65 Å), 5 Ni (4 at 2.63 and 1 at 2.64 Å) and 2 Pt at 2.69 Å [cuboctahedron]"}, "lowest_mixture_of_other_formulas": [{"formula": "CrPt", "space_group": "P4/mmm", "share_of_atoms": 0.667, "formation_energy_eV_per_atom": -0.477, "structure_is_from": "the Materials Project"}, {"formula": "Ni", "share_of_atoms": 0.333}], "energy_above_that_mixture_meV_per_atom": 104}, "structure": {"cell": {"a": 2.686, "b": 3.656, "c": 7.935}, "sites": [["Cr", "2a", 0, 0, 0], ["Ni", "2a", 0, 0, 0.3399], ["Pt", "2a", 0, 0, 0.6722]], "relaxed_in": "r²SCAN", "before_relaxation": {"source": "a calculated one from the Alexandria database", "space_group": "Imm2", "cell": {"a": 2.653, "b": 3.652, "c": 7.86}, "sites": [["Cr", "2a", 0, 0, 0], ["Ni", "2a", 0, 0, 0.3449], ["Pt", "2a", 0, 0, 0.6708]]}}, "notes_on_the_results": {"notes": ["In its magnetic order, a distortion strains the crystal by up to 0.3%, which is averaged out in the structure that is given."]}, "run_times": {"relaxation_and_ground_state": ["The learned potential PET-OMat, first guess at the structure, which DFT may not use (3 atoms): 10 s on 4 vCPUs (AMD EPYC).", "r²SCAN single point, 10 runs: from 6 s (3 atoms, 240 k-points, spin-polarised) to 55 s (6 atoms, 480 k-points, spin-polarised, light settings) on 4 vCPUs, summing to 2.8 min.", "r²SCAN single point, 4 runs (spin-polarised): from 13 s (12 atoms, 240 k-points, light settings) to 27 s (12 atoms, 256 k-points, light settings) on 16 vCPUs (AMD EPYC), summing to 72 s.", "r²SCAN relaxation (3 atoms, 960 k-points, spin-polarised, 6 steps): 23 s on 4 vCPUs (AMD EPYC).", "r²SCAN relaxation, 3 runs (spin-polarised): from 15 s (6 atoms, 525 k-points, 5 steps) to 35 s (3 atoms, 6,000 k-points, 6 steps) on 16 vCPUs (AMD EPYC), summing to 74 s.", "r²SCAN single point (3 atoms, 960 k-points, spin-polarised, light settings): 24 s on 4 vCPUs (AMD EPYC).", "r²SCAN single point with band energies (6 atoms, 1,323 k-points, bands at 761 k-points, spin-polarised): 32 s on 16 vCPUs (AMD EPYC).", "r²SCAN single point with density of states (6 atoms, 288 k-points, 2,304-point k-mesh for the density of states, spin-polarised): 16 s on 16 vCPUs (AMD EPYC).", "r²SCAN+SOC single point with density of states (6 atoms, 288 k-points, 2,304-point k-mesh for the density of states): 50 s on 16 vCPUs (AMD EPYC).", "Together these used 80 vCPU-minutes."]}}